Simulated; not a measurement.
{"formula": "Ba2ZnSbO6", "space_group": "R-3m", "property": "magnetocrystalline anisotropy and orbital moments", "method": {"name": "r²SCAN with spin–orbit coupling, by second variation with a local stand-in for r²SCAN's exchange–correlation kernel in the spins' response", "program": "dft", "known_error": "Our tests hardly cover such a crystal, and so don't give its error."}, "notes": ["These values belong to the calculated collinear order, which may well not be the real one, and another order would have others.", "Orbital moments are means over a site's atoms, within atomic spheres, in second variation, and positive where parallel to the atom's spin.", "The finest k-mesh has 288 points, with 304 empty bands and a smearing of 0.05 eV.", "The anisotropy is for 0 K, and includes the dipolar energy. We haven't tested the orbital moments against measurements.", "The remaining notes are on the crystal's structure and ground state.", "By the formula's charges, its anions' p bands have holes, which r²SCAN tends to spread too far. A real crystal would probably trap those, on single anions or between two, and so have a wider gap.", "r²SCAN can choose the wrong magnetic order, or give one to a crystal that really has none."], "caution": "Some of these results are doubtful; see the notes after them.", "structure": {"cell": {"a": 5.829, "c": 29.411}, "sites": [["Ba", "6c", 0, 0, 0.1258], ["Ba", "6c", 0, 0, 0.291], ["Zn", "3a", 0, 0, 0], ["Zn", "3b", 0, 0, 0.5], ["Sb", "6c", 0, 0, 0.4091], ["O", "18h", 0.1509, 0.8491, 0.4558], ["O", "18h", 0.1645, 0.8355, 0.6249]], "relaxed_in": "r²SCAN", "starting_structure": "a calculated one from the Alexandria database"}, "values": {"anisotropy_constant_MJ_per_m3": 0.0043, "anisotropy_energy_meV_per_magnetic_atom": 0.0078, "easy_axis": "a", "hard_axis": "[0.50 1 −0.94]", "direction_is_clear_of_the_known_error": false, "orbital_moments_μB": {"spins along a": {"Zn2": 0.013}, "spins along [0.50 1 0.03]": {"Zn2": 0.013}}}, "ground_state": {"method": "r²SCAN", "program": "dft", "energy_above_hull_meV_per_atom": 80, "magnetic_order": "antiferromagnetic"}, "notes_on_the_results": {"notes": ["In the calculated order, spins are opposed in 2/3 of the Zn2–Zn2 pairs at 5.83 Å. An element's sites are numbered as they come in the structure. The real crystal's pattern can be another.", "These values may be far off, even in sign, since it is an insulator whose Zn has 5 of one spin's d orbitals, and 5 of the other's, over 80% full.", "Spin–orbit coupling is added to the collinear state by second variation. In r²SCAN the spin moments within atomic spheres are Zn2 ±0.24, O1 ±0.24 μB. Without spin–orbit coupling, and on a rough k-mesh, the gap is about 0.3 eV.", "The easiest direction comes out as a. Spins along [0.50 1 0.03] cost 0.0078 meV per magnetic atom more, and along [0.50 1 −0.94], the hardest, 0.0217. The barrier between the first two is K = 0.0043 MJ/m³. K is less than semilocal functionals usually miss by in an insulator, so which direction is easier isn't settled. The order has less symmetry than the crystal, and this is for the domain whose spins are reversed by the shortest step along [110] and kept by that along a.", "In meV per magnetic atom, the energy along [0.50 1 0.03] less that along a is made of +0.0030 from spin–orbit coupling in second variation and +0.0048 from the dipolar fields of every atom's moment, an anion's too (without a sample's shape). Half the change in each element's spin–orbit energy is Ba −0.0020, Zn +0.0023, Sb −0.0011, O +0.0041. That splits what two elements cause together equally between them, and would add up to the first part if second order were exact.", "The DFT code's own check of how the spins respond is poor here, so second variation may be far off a self-consistent result.", "The remaining notes are on the crystal's structure and ground state.", "The ground state's band edges weren't searched for again with spin–orbit coupling, so its gap with that may be too wide."]}, "run_times": {"this_property": ["r²SCAN single point with force-theorem magnetic anisotropy, 2 runs (40 atoms, 36 k-points, spin-polarised): 3.6 min and 12 min (288-point k-mesh for the non-self-consistent bands) on 16 vCPUs (Intel Xeon).", "pymatgen, Ewald sums of magnetic dipoles: 1 s on 4 vCPUs (Intel Xeon).", "Together these used 4.2 vCPU-hours."]}}